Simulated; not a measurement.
{"formula": "Nb2PdTe6", "space_group": "C2/m", "property": "relaxed structure and formation energy", "method": {"name": "r²SCAN+rVV10", "program": "dft", "known_error": "On layered crystals in our tests, it missed measured formation enthalpies by 0.08 eV per atom and volumes by 1.9% on average. Its competing phases and elements may have used any of our builds. Put on one zero, their energies agreed within 0.13 meV per atom in nine of ten, but about one magnetic run in fifty ended in another state."}, "notes": ["A learned potential took the relaxation's first steps, and DFT finished it. No distortion of lower symmetry was looked for, except any that an order of spins or orbitals brings, so the crystal may be unstable against one.", "The values with spin–orbit coupling rest on a further run, with no atom moved. All the others leave it out.", "The hull is built from a list of measured and predicted phases of these elements, in the same method. Most of those were relaxed by a learned potential and then loosely by DFT, which in a few left the potential's cell as it was.", "In our tests the cohesive energies of 22 transition metals missed by 0.4 eV per atom on average, and a compound carries its elements' errors in proportion.", "The states at the Fermi level are averaged over about 0.1 eV.", "A label such as Te1 counts that element's sites, in the structure's order.", "The formation energy is relative to fcc Pd (ferromagnetic in r²SCAN+rVV10, unlike the real metal; the moments lower that metal by about 10 meV per Pd atom), bcc Nb and trigonal Te.", "Our list of phases has no other structure of this formula, so none was compared."], "values": {"formation_energy_eV_per_atom": -0.474, "energy_above_hull_meV_per_atom": 9, "cohesive_energy_eV_per_atom": 4.14, "band_gap_eV": 0.0, "states_at_fermi_level_per_eV_per_atom": 0.25, "unenhanced_sommerfeld_coefficient_mJ_per_K2_per_mol_of_atoms": 0.58, "density_g_per_cm3": 7.15, "volume_Å3_per_atom": 27.31, "magnetic_order": "none", "formation_energy_with_spin_orbit_eV_per_atom": -0.469, "band_gap_with_spin_orbit_eV": 0.0, "states_at_fermi_level_with_spin_orbit_per_eV_per_atom": 0.26, "dimensions_of_bonding": 2, "is_polar": false, "nearest_neighbours_Å": {"Pd–Te": 2.62, "Nb–Te": 2.8}, "neighbours": {"Pd": "4 Te (2 at 2.62 and 2 at 2.64 Å) [PdTe₄ square]", "Nb": "7 Te at 2.80 to 2.95 Å, 2 Pd at 3.47 Å and 2 Nb at 3.57 Å", "Te1": "1 Pd at 2.64 Å and 2 Nb at 2.82 Å", "Te2": "1 Pd at 2.62 Å, 2 Nb at 2.80 Å and 1 Te at 3.38 Å", "Te3": "3 Nb (2 at 2.85 and 1 at 2.95 Å) and 3 Te (1 at 3.38 and 2 at 3.44 Å)"}, "shortest_distances_of_other_pairs_Å": {"Pd–Pd": 3.57}, "lowest_mixture_of_other_formulas": [{"formula": "NbTe2", "space_group": "C2/m", "share_of_atoms": 0.4, "formation_energy_eV_per_atom": -0.547, "structure_is_from": "the Materials Project"}, {"formula": "NbPdTe5", "space_group": "Pnma", "share_of_atoms": 0.311, "formation_energy_eV_per_atom": -0.411, "structure_is_from": "the Materials Project"}, {"formula": "Nb2Pd3Te8", "space_group": "Pbam", "share_of_atoms": 0.289, "formation_energy_eV_per_atom": -0.472, "structure_is_by_analogy": true}], "energy_above_that_mixture_meV_per_atom": 9}, "structure": {"cell": {"a": 13.754, "b": 3.573, "c": 11.262, "beta": 117.33}, "sites": [["Pd", "2a", 0, 0, 0], ["Nb", "4i", 0.3281, 0, 0.7161], ["Te", "4i", -0.0011, 0, 0.2337], ["Te", "4i", 0.2147, 0, 0.1217], ["Te", "4i", 0.3373, 0, 0.4595]], "relaxed_in": "r²SCAN+rVV10", "before_relaxation": {"source": "a calculated one, made by putting other elements into a structure from the Materials Project or the Crystallography Open Database and relaxing it with the learned potential PET-OMat", "space_group": "C2/m", "cell": {"a": 14.304, "b": 3.607, "c": 11.495, "beta": 119.17}, "sites": [["Pd", "2a", 0, 0, 0], ["Nb", "4i", 0.3292, 0, 0.716], ["Te", "4i", 0.0023, 0, 0.2321], ["Te", "4i", 0.2116, 0, 0.1242], ["Te", "4i", 0.3356, 0, 0.4628]]}}, "notes_on_the_results": {"notes": ["Through its 4 Te, Pd shares edges with 4 Nb. Through its 7 Te, Nb shares faces with 2 Nb, and edges with 2 Pd and 2 Nb.", "The strongest bonds, judged by their lengths, form layers, and the shortest contact between those is Te–Te at 3.75 Å.", "The relaxed crystal is itself among the listed phases, one built by analogy with a form of Nb₂PdS₆.", "No lower state came from starting with parallel spins.", "It has no gap, as the valence and conduction bands overlap, by at least 0.63 eV.", "With spin–orbit coupling it has no gap, as the valence and conduction bands overlap by at least 0.62 eV. Without it there is none, as they overlap by at least 0.63 eV. The two overlaps come from different k-points, so a change in them needn't all be the coupling's."]}, "run_times": {"relaxation_and_ground_state": ["r²SCAN+rVV10 single point, 3 runs (9 atoms): from 10 s (40 k-points, spin-polarised) to 37 s (144 k-points, light settings) on 4 vCPUs, summing to 66 s.", "r²SCAN+rVV10 single point (9 atoms, 144 k-points, spin-polarised, light settings): 10 s on 16 vCPUs (AMD EPYC).", "r²SCAN+rVV10 relaxation (9 atoms, 225 k-points, 7 steps): 71 s on 4 vCPUs (Intel Xeon Platinum 8375C).", "r²SCAN+rVV10 relaxation (9 atoms, 400 k-points, 4 steps): 24 s on 16 vCPUs (AMD EPYC).", "r²SCAN+rVV10 single point with band energies, 3 runs (9 atoms, 225 k-points): from 18 s (bands at 20 k-points) to 52 s (bands at 239 k-points) on 4 vCPUs (Intel Xeon), summing to 1.7 min.", "r²SCAN+rVV10 single point with density of states (9 atoms, 108 k-points, 864-point k-mesh for the density of states): 10 s on 16 vCPUs (AMD EPYC).", "r²SCAN+rVV10+SOC single point with density of states (9 atoms, 108 k-points, 864-point k-mesh for the density of states): 4 s on one H100 GPU.", "r²SCAN+rVV10+SOC single point with band energies (9 atoms, 108 k-points, bands at 10 k-points): 18 s on 16 vCPUs (AMD EPYC).", "Together these used 33 vCPU-minutes and 4 s of an H100."]}}